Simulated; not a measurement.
{"formula": "TiNi3", "space_group": "P6_3/mmc", "property": "relaxed structure and ground state", "method": {"name": "r²SCAN", "program": "dft", "in_general": "The crystal is relaxed with density functional theory in a plane-wave PAW code, using r²SCAN, a meta-GGA functional, with spin. DFT starts from a learned potential's guess (PET-MAD or PET-OMat) where that lies near the starting structure, and from the starting structure too where the guess goes far. A few collinear magnetic orders are tried wherever a moment survives, and the relaxation keeps the starting symmetry unless such an order lowers it. All this is at 0 K, for perfectly ordered crystals, without zero-point energy, spin–orbit coupling, a Hubbard U or long-range dispersion forces."}, "values": {"volume_Å3_per_atom": 11.38, "density_g_per_cm3": 8.17, "formation_energy_eV_per_atom": -0.465, "cohesive_energy_eV_per_atom": 5.13, "band_gap_eV": 0.0, "magnetic_order": "none"}, "structure": {"cell": {"a": 5.053, "c": 8.237}, "sites": [["Ti", "2a", 0, 0, 0], ["Ti", "2c", "1/3", "2/3", 0.25], ["Ni", "6g", 0.5, 0, 0], ["Ni", "6h", 0.8278, 0.6556, 0.25]], "relaxed_in": "r²SCAN", "starting_structure": "a measured one from the Crystallography Open Database", "before_relaxation": {"space_group": "P6_3/mmc", "cell": {"a": 5.096, "c": 8.304}, "sites": [["Ti", "2a", 0, 0, 0], ["Ti", "2c", "1/3", "2/3", 0.25], ["Ni", "6g", 0.5, 0, 0], ["Ni", "6h", 0.8334, 0.6668, 0.25]]}}, "measured": ["Measured at an unlisted temperature: a = 5.096 Å and c = 8.304 Å (Zeitschrift für Kristallographie 101, 78, 1939; COD 1010452). Cells that old were often given in kX units, and so may be 0.2% too short. The relaxed volume is 2.5% smaller. In the measured cell, the relaxed fractional coordinates put every atom within 0.05 Å of its measured place."], "notes_on_the_results": {"notes": ["Relaxed TiNi₃: space group P6_3/mmc, 16 atoms in the primitive cell, 11.38 Å³ per atom, 8.17 g/cm³", "Neighbours: Ti1 has 12 Ni (6 at 2.53 and 6 at 2.55 Å) [cuboctahedron]. Ti2 has 12 Ni (6 at 2.52 and 6 at 2.53 Å) [anticuboctahedron]. Ni1 has 8 Ni (4 at 2.51 and 4 at 2.53 Å) and 4 Ti (2 at 2.52 and 2 at 2.53 Å) [cuboctahedron]. Ni2 has 8 Ni (2 at 2.44, 4 at 2.51 and 2 at 2.61 Å) and 4 Ti (2 at 2.53 and 2 at 2.55 Å) [anticuboctahedron]. The shortest Ti–Ti distance is 3.57 Å.", "Formation energy: −0.465 eV per atom, from ω-Ti (space group P6/mmm, lower in r²SCAN than its usual form) and ferromagnetic fcc Ni (space group Fm-3m).", "Cohesive energy: 5.13 eV per atom, from free atoms. The elements' own are Ti 4.68, Ni 4.65. The calculated values leave out spin–orbit coupling, which lowers the cohesive energy of this crystal by 0.08 eV per atom, to 5.05. That estimate has only the changes in the elements' own cohesive energies.", "Magnetism: no moments. No lower state came from starting with parallel spins.", "Band gap (r²SCAN): none, as the valence and conduction bands overlap, by at least 0.58 eV. The density of states at the Fermi level, averaged over about 0.1 eV, is 0.17 per eV per atom."]}, "run_times": {"this_calculation": ["r²SCAN single point, 5 runs (16 atoms): from 9 s (245 k-points, light settings) to 25 s (600 k-points) on 4 vCPUs, summing to 79 s.", "r²SCAN relaxation (16 atoms, 320 k-points, 5 steps): 9 s on 16 vCPUs (Intel Xeon).", "r²SCAN single point with band energies, 2 runs (16 atoms, 320 k-points): 13 s (bands at 125 k-points) and 19 s (bands at 328 k-points) on 16 vCPUs (AMD EPYC).", "r²SCAN single point with band energies, 2 runs (16 atoms, 320 k-points): 11 s (bands at 6 k-points) and 14 s (bands at 30 k-points) on 4 vCPUs (AMD EPYC).", "Together these used 18 vCPU-minutes."]}}